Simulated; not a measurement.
{"formula": "Zr5Ti7O24", "space_group": "Pc", "property": "vacancy", "of": {"defect": "Zr vacancy", "site": ["Zr", "2a", 0, 0.0793, 0], "charge": 0}, "method": {"name": "r²SCAN supercell, relaxed in a fixed cell", "program": "dft", "known_error": "In 25 pure metals the vacancy's energy was 0.3 eV from the measured one on average and up to 1.1 eV off, and five vacancies other than O's in compounds with a gap were 0.2 to 1.1 eV too low; no alloy or metallic compound was checked, and of magnetic compounds only two oxides, whose O vacancies were 0.3 and 0.9 eV too high."}, "notes": ["It is in a supercell of 144 atoms that repeats every 10.7 Å.", "In the compound the chemical potential of Zr is at most its element's, and wherever it is lower, the vacancy costs less by as much.", "Only the neutral defect was calculated, though in a crystal with a gap a charged one may cost less.", "An element's sites are numbered in the order in which the structure lists them.", "The remaining notes are on the crystal's structure and ground state.", "In a wide-gap oxide of Ti, V, Nb, Ta, Mo or W, the gap in r²SCAN is typically 0 to 15% below the measured edge of absorption, by our tests."], "caution": "Some of these results are doubtful; see the notes after them.", "values": {"formation_energy_with_its_atom_put_in_its_element_eV": 14.99, "element_as": "ω-Zr (space group P6/mmm, lower in r²SCAN than its usual form)", "change_of_net_moment_muB": 0.0}, "structure": {"cell": {"a": 5.352, "b": 14.392, "c": 11.375, "beta": 118.16}, "sites": [["Zr", "2a", 0, 0.0793, 0], ["Zr", "2a", -0.0001, 0.2516, 0.466], ["Zr", "2a", 0.2874, 0.2568, 0.2207], ["Zr", "2a", 0.4994, 0.2549, 0.9707], ["Zr", "2a", 0.7786, 0.251, 0.7159], ["Ti", "2a", 0.2982, 0.4179, 0.6835], ["Ti", "2a", 0.3534, 0.0835, 0.7489], ["Ti", "2a", 0.4155, 0.4204, 0.4347], ["Ti", "2a", 0.4724, 0.0847, 0.4928], ["Ti", "2a", 0.8022, 0.4223, 0.1843], ["Ti", "2a", 0.8403, 0.0845, 0.2418], ["Ti", "2a", 0.9175, 0.419, 0.9337], ["O", "2a", 0.0141, 0.3302, 0.6259], ["O", "2a", 0.0565, 0.34, 0.328], ["O", "2a", 0.072, 0.0065, 0.1698], ["O", "2a", 0.0834, 0.3317, 0.8738], ["O", "2a", 0.0777, 0.0225, 0.4038], ["O", "2a", 0.1894, 0.4887, 0.5177], ["O", "2a", 0.1939, 0.1678, 0.8156], ["O", "2a", 0.198, 0.4902, 0.2686], ["O", "2a", 0.2263, 0.1692, 0.3536], ["O", "2a", 0.2847, 0.1814, 0.065], ["O", "2a", 0.3235, 0.1621, 0.6029], ["O", "2a", 0.4477, 0.3372, 0.5779], ["O", "2a", 0.5115, 0.3382, 0.1253], ["O", "2a", 0.5539, 0.3383, 0.8287], ["O", "2a", 0.5504, 0.0024, 0.6509], ["O", "2a", 0.5774, 0.0079, 0.909], ["O", "2a", 0.5922, 0.3347, 0.3775], ["O", "2a", 0.6928, 0.4904, 0.0182], ["O", "2a", 0.6956, 0.4869, 0.7674], ["O", "2a", 0.6945, 0.1738, 0.3105], ["O", "2a", 0.7139, 0.1636, 0.8478], ["O", "2a", 0.7669, 0.1699, 0.5606], ["O", "2a", 0.8276, 0.1657, 0.1039], ["O", "2a", 0.9457, 0.339, 0.0776]], "relaxed_in": "r²SCAN", "starting_structure": "a calculated one from the Materials Project"}, "ground_state": {"method": "r²SCAN", "program": "dft", "energy_above_hull_meV_per_atom": 13, "magnetic_order": "none"}, "notes_on_the_results": {"notes": ["Those differ slightly, which adds to the error of any difference between the runs, and can by itself fail a check.", "Of the sites that DFT relaxed, the cheapest is Zr1. With no atom moved, it would take 19.70 eV in a run without spin, and perhaps far less with spin.", "Relaxing moves the nearest atoms: 6 O by between 1.01 Å inwards and 0.11 Å outwards. That counts only the distance from the site, and the whole move is up to 1.62 Å. The distances that shorten by 0.4 Å or more, to under 3.6 Å, are 1 O–O from 2.89 to 1.43 Å, 1 O–O from 2.69 to 1.46 Å, 1 O–Zr from 3.96 to 2.91 Å, 1 O–Ti from 4.02 to 3.12 Å, 1 O–Ti from 4.78 to 3.31 Å, 1 O–O from 2.68 to 2.26 Å and 4 more, which may include new bonds.", "The crystal's gap in r²SCAN is 3.58 eV, and the vacancy leaves 2.0 electrons in it, about 0.5 eV above the valence band.", "A learned potential (PET-OMat) gave DFT its first guesses. It also pushed the atoms around this vacancy to look for other minima, and the lowest that it reached in that way led DFT to a higher form. 30 further starting structures for DFT, on three of the sites, had a new bond or two between the vacancy's anions, or one anion moved into the empty site. One of the first kind gave the lowest form. Such a starting structure might lower another site too. Also relaxed: Zr1 from a starting structure with an anion in the empty site, 0.06 eV higher (its largest move is O's 2.77 Å, its shortest new contact is O–O at 1.39 Å and its highest filled level lies about 1.0 eV above the valence band); Zr1 from a pushed guess, 0.06 eV higher (its largest move is O's 1.59 Å and its shortest new contact is O–O at 1.22 Å); Zr5 from its first guess, 0.19 eV higher (its largest move is O's 1.03 Å and its shortest new contact is O–O at 1.46 Å); Zr2 from its first guess, 0.19 eV higher; Zr1 from a starting structure with bonded anions, 0.21 eV higher; Zr3 from its first guess, 0.33 eV higher; Zr2 from a starting structure with bonded anions, 0.51 eV higher; Zr4 from its first guess, 0.52 eV higher; Zr1 from a starting structure with an anion in the empty site, 0.54 eV higher; Zr4 from a pushed guess, 0.54 eV higher; Zr1 from a starting structure with an anion in the empty site, 0.61 eV higher; Zr5 from a starting structure with an anion in the empty site, 0.62 eV higher; and 21 more."]}, "run_times": {"this_property": ["Choice of a supercell: 2 s on 16 vCPUs (AMD EPYC).", "The learned potential PET-OMat, relaxations of a supercell with a vacancy (143 atoms, 5 defect positions): 10 min on 16 vCPUs (AMD EPYC).", "r²SCAN relaxation in a fixed cell, 50 runs (4 k-points): from 50 s (144 atoms, 8 steps) to 6.8 min (143 atoms, 35 steps) on 16 vCPUs, summing to 1.9 h.", "r²SCAN single point, 102 runs: from 13 s (72 atoms, 8 k-points) to 3.9 min (143 atoms, 4 k-points, spin-polarised) on 16 vCPUs, summing to 2.0 h.", "r²SCAN single point, 3 runs (143 atoms, 4 k-points, spin-polarised): 5.6 to 8.1 min each on 16 vCPUs (AMD EPYC), summing to 20 min.", "Together these used 70 vCPU-hours.", "Its runs, timed or not, include those on the perfect crystal, but not any shared ones behind its element's energy."]}}